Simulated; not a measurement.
{"formula": "Sr3BN3", "space_group": "P4/mmm", "property": "point defect", "of": {"defect": "B vacancy"}, "method": {"name": "r²SCAN supercell at one k-point, searched from several starting structures in PBEsol, corrected for its size, and set against HSE06's band edges", "program": "VASP 6.6.1, with our DFT code for the band edges and the permittivity, and pydefect 0.10.1 for the correction", "known_error": "This sort of defect wasn't checked systematically, but donors' levels deeper than 0.1 eV were 0.4 eV from measured ones on average, and anion vacancies' 0.6 eV, and localised holes were up to 0.8 eV too deep; formation energies were 0.5 eV off for Schottky and Frenkel pairs, nearly all in halides, and a like calculation of neutral oxygen vacancies was 0.8 eV off."}, "notes": ["Charges from +1 to −3 were calculated, in a supercell of 56 atoms whose images lie 10.8 Å apart. There, at one mean-value k-point, away from Γ, VASP relaxed 22 defect structures with PBEsol, and then, with r²SCAN, the best at each charge that the defect held. A relaxation stops, often at its first step in the second functional, once it is predicted to gain under 4 meV more in the first or 8 meV in the second, and that gain is counted. One that runs out of steps may have up to 50 meV left. The size correction (after Kumagai and Oba) uses a static permittivity of 17 to 21 by axis.", "At a charge of −1 or above, the vacancy's holes can bond the anions around it in many ways. So further starting structures brought those anions together, or moved one towards the empty site. The most promising new structures, if any, were also relaxed in r²SCAN, and count where it finds them clearly lower. A still lower one isn't ruled out.", "N₂ is taken as no richer than at 1000 K and 1 bar, and all else is at 0 K."], "caution": "Some of these results are doubtful; see the notes after them.", "values": {"host_band_gap_eV": 1.33, "stable_charges": null, "transition_levels": [{"charges": "+1/0", "above_valence_band_eV": 0.83, "below_conduction_band_eV": 0.5}, {"charges": "0/-1", "above_valence_band_eV": null, "below_conduction_band_eV": null}, {"charges": "-1/-2", "above_valence_band_eV": null, "below_conduction_band_eV": null}, {"charges": "-2/-3", "above_valence_band_eV": 1.26, "below_conduction_band_eV": 0.07, "kind": "hole localised at the defect"}], "formation_energy_with_fermi_level_at_valence_band_top_eV": {"+1": 1.33, "0": 2.16, "-1": null, "-2": 4.13, "-3": 5.39}, "formation_energy_with_fermi_level_in_mid_gap_eV": null, "growth_for_these_energies": {"favours_the_defect": "most", "chemical_potentials_from_elements_at_0_K_eV": {"B": -3.15}, "in_equilibrium_with": ["N₂ gas at 1000 K and 1 bar", "solid Sr₂N from the Materials Project"]}, "opposite_growth": {"chemical_potentials_from_elements_at_0_K_eV": {"B": -2.1}, "in_equilibrium_with": ["solid Sr₂N from the Materials Project", "solid Sr₃B₂N₄ from OQMD"], "adds_to_formation_energy_eV": 1.05}, "unpaired_electrons": {"+1": 2, "0": 1, "-1": 0, "-2": 1, "-3": 0}, "capture_of_a_carrier": {"charge_before": 0, "captures": "hole", "zero_phonon_line_eV": 0.83, "relaxation_energy_eV": null, "mean_phonon_energy_meV": null, "huang_rhys_factor": null, "classical_barrier_to_nonradiative_capture_eV": null, "emission_peak_if_radiative_eV": null, "emission_width_at_300_K_eV": null}}, "structure": {"cell": {"a": 3.825, "c": 8.395}, "sites": [["Sr", "1a", 0, 0, 0], ["Sr", "2h", 0.5, 0.5, 0.2858], ["B", "1b", 0, 0, 0.5], ["N", "1c", 0.5, 0.5, 0], ["N", "2g", 0, 0, 0.3392]], "relaxed_in": "r²SCAN", "starting_structure": "a calculated one from the Open Quantum Materials Database"}, "ground_state": {"method": "r²SCAN", "program": "our DFT code", "energy_above_hull_meV_per_atom": 0, "magnetic_order": "none"}, "notes_on_the_results": {"notes": ["Aligned by the mean electrostatic potential, HSE06's valence-band top lies 0.42 eV below r²SCAN's, and its conduction-band bottom 0.02 eV above r²SCAN's, whose gap is 0.89 eV with the supercell's settings. Unless it is said below, a deep level stays put while those edges move, so its depth changes by that edge's shift.", "At the level (−2/−3) the hole is localised on a pair of N that were 3.73 Å apart. Its energy is taken from the orbital that it empties, in the distorted cell with that orbital filled, since r²SCAN would spread it out, and moves with the valence-band top from r²SCAN to HSE06.", "At a charge of −3, its 2 nearest N (at first 1.35 Å away) move about 0.5 Å outwards. At a charge of 0, with one unpaired electron and 80% of the atoms' spin on two N, one N atom nearby moves 1.7 Å, into the empty site, and then has 1 N at 1.31 Å. At a charge of +1, with two unpaired electrons and 88% of the atoms' spin on two N, one N atom nearby moves 1.4 Å, into the empty site, and then has 1 N at 1.29 Å. At a charge of −2 the defect has the localised hole. It is shared by two N, which close from 3.73 to 3.50 Å and hold 39% of its orbital each.", "At a charge of 0 the defect can capture a hole from the valence-band top, which frees 0.83 eV. The energy that the atoms then give to phonons is uncertain, since before they move the captured carrier may lie partly in a band, so it isn't given, and nor is what follows from it. Any error in HSE06's gap passes into these energies.", "The closed shell at a charge of −1 came out unstable beside a stable open one, from whose structure it wasn't started. So a lower form or spin of it may have been missed, and its energy and levels aren't settled. That charge may be the lowest in mid-gap, so the energy there isn't settled.", "These numbers aren't settled, and are only for information. The charges that came out stable are +1, 0, −2 and −3. With the Fermi level at the valence-band top, the formation energy came out at 3.45 eV at a charge of −1. Counted from the valence-band top, the runs put the level (0/−2) at 0.98 eV. In mid-gap the formation energy came out at 2.00 eV.", "The level (−2/−3) lies so near the conduction-band bottom that the charge −3 may not be stable. Its structure at a charge of −1 isn't described here, and may differ by bonds that are broken or made. Each charge's spin was chosen at a k-point that splits degenerate levels, and in PBEsol unless another came close there, so a higher one may be the true one. Only the nearest neighbours are listed, so longer bonds may be left out.", "The remaining notes are on the crystal's structure and ground state.", "At its size, the gap in r²SCAN is typically 20 to 40% too narrow, by our tests, and can be under half the real one."]}, "run_times": {"this_property": ["Our DFT code, r²SCAN single point (7 atoms, 72 k-points): 6 s on 4 vCPUs (Intel Xeon).", "Our DFT code, HSE06 single point (7 atoms, 128 k-points): 18 s on 16 vCPUs (Intel Xeon).", "Our DFT code, r²SCAN single point with band energies (7 atoms, 144 k-points, bands at 4 k-points): 8 s on 4 vCPUs (Intel Xeon).", "Our DFT code, r²SCAN DFPT Γ-point phonons, permittivity and Born charges with their ground state (7 atoms, 192 k-points, 605-point k-mesh for the density and further k-points of its own for the field's response): 23 s on 16 vCPUs (AMD EPYC).", "pydefect, finite-size charge corrections, 28 runs: 1 to 4 s each on 4 vCPUs, summing to 65 s.", "Its runs, timed or not, include those on the perfect crystal, and any on an element, but not those behind its hull of competing phases."]}}